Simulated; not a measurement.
{"formula": "TbRhO3", "space_group": "Pnma", "property": "electric field gradients and quadrupole couplings", "method": {"name": "r²SCAN", "program": "our DFT code", "known_error": "In our tests on 74 crystals, 83 quadrupole couplings of various elements lay typically 10% from the measured ones, and within 25% four times in five, though small ones can be far off."}, "notes": ["The gradients are for atoms at rest. Vzz is the tensor's principal value of largest size. A coupling is the size of eQVzz/h, for the isotope's tabulated quadrupole moment Q (Stone, IAEA, INDC(NDS)-0833, 2021). A site's number counts its element's sites in the structure's order.", "Any hyperfine field from the 4f moments of Tb is left out.", "The remaining notes are on the crystal's structure and ground state.", "Tb is calculated as trivalent, with its 4f electrons held in the core, so their moment and levels are left out. Its PAW file is pslibrary's, regenerated with an added f projector that was set by agreement with VASP.", "Tb's filled 4f level can really lie above the anions' bands, and narrow the gap greatly.", "In our tests on compounds of Rh, Ir, Pd, Pt or Au with oxygen or a halogen, the gap in r²SCAN was typically 30 to 50% narrower than HSE06's, which may itself be too wide."], "values": {"sites": {"Tb": {"Vzz_1e21_V_per_m2": null}, "Rh": {"Vzz_1e21_V_per_m2": -3.68, "asymmetry": 0.77}, "O1": {"Vzz_1e21_V_per_m2": 10.1, "asymmetry": 0.67, "Vzz_axis": "along b", "isotope": "17O", "quadrupole_coupling_size_MHz": 6.25, "highest_NQR_line_MHz": 1.75}, "O2": {"Vzz_1e21_V_per_m2": 11.2, "asymmetry": 0.3, "Vzz_axis": "at 19° to its shortest bond (to Rh)", "isotope": "17O", "quadrupole_coupling_size_MHz": 6.91, "highest_NQR_line_MHz": 2.04}}}, "structure": {"cell": {"a": 5.774, "b": 7.596, "c": 5.228}, "sites": [["Tb", "4c", 0.0844, 0.25, 0.4696], ["Rh", "4a", 0, 0, 0], ["O", "4c", 0.4519, 0.25, 0.6298], ["O", "8d", 0.191, 0.5599, 0.6772]], "relaxed_in": "r²SCAN", "starting_structure": "a measured one from the Crystallography Open Database"}, "ground_state": {"method": "r²SCAN", "program": "our DFT code", "energy_above_hull_meV_per_atom": 0, "magnetic_order_without_4f_moments": "none"}, "notes_on_the_results": {"notes": ["In 10²¹ V/m², Vzz comes out as −16.4 (asymmetry 0.44) at Tb. That isn't given as a value, since the 4f electrons are frozen as a round shell, which leaves out their own gradient.", "By Löwdin's projections, O1's p orbital along the axis of Vzz holds 1.50 electrons, and the two across it 1.72 each on average; O2's p orbital along the axis of Vzz holds 1.49 electrons, and the two across it 1.73 each on average. These counts move charge from anions to cations, so they compare only between sites with like neighbours, and to about 0.03 electron. In our tests such counts followed large changes of a gradient, but not always those of about 10%."]}, "run_times": {"this_property": ["Our DFT code, r²SCAN single point with electric field gradients (20 atoms, 180 k-points): 19 s on 4 vCPUs (AMD EPYC).", "Our DFT code, r²SCAN single point (20 atoms, 180 k-points): 31 s on 4 vCPUs (AMD EPYC).", "Together these used 3.3 vCPU-minutes."]}}